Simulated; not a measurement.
{"film": "amorphous In–Ga–Zn oxide (In:Ga:Zn = 3:2:1)", "defect": "one H in an oxygen vacancy", "method": "Plane-wave PAW DFT in VASP 6.6.1, with the potentials In_d, Ga_d_GW, Zn, O and H, at 450 eV, in a periodic amorphous cell of about 72 metal atoms, made self-consistent at the one k-point (¼, ¼, ¼). Each run begins with a rough one in PBEsol, which in a charged cell gives a BRMIX warning, as it starts from neutral atoms. Every run is a single point at a structure that r²SCAN relaxed in our DFT code, in a cell that a learned potential had quenched. A defect's structure is a minimum from a search about one site. It needn't be the lowest there, nor its charge the stable one. The cell has one defect for about 100 O, and a uniform background cancels any charge. Its O are matched to the perfect film's by the least movement, which also names any vacant site, and a distance from the defect is from the nearest of that site and its H. r²SCAN and LAK are meta-GGAs, and HSE06 is a screened hybrid. A quadrupole coupling, as NMR sees it, is C_Q = eQV_zz/h, where V_zz is the largest principal value in size of the electric field gradient at the nucleus, with the atoms at rest and no spin. η is that tensor's asymmetry, from 0 to 1, and near 1 the sign of C_Q means little. Q is 2.85783 for ²H, −25.58 for ¹⁷O, 772 for ¹¹⁵In, 107 for ⁷¹Ga and 122 for ⁶⁷Zn, in mb (Pyykkö, Mol. Phys. 116, 1328, 2018), the last good to 8%. The cores are frozen, so their polarisation is left out. The atoms described are any H, any hydroxyl's O, the nearest metal to any H on metal and, where electrons are trapped, the nearby metal or pair of metals whose spheres gain most s electrons in r²SCAN. Beside an H, those must also match the metals that hold the electrons in our DFT code. If that leaves no O or no metal, the most changed one is added, which is that within 4 Å whose 1s level the defect moves most, up or down. In, Ga and Zn count as bonded to O within 2.65, 2.35 and 2.5 Å, and to H within 2.45, 2.2 and 2.25, and H to O within 1.3.", "film's_making": "The film is modelled by 8 cubic, periodic and stoichiometric cells of 174 atoms, with no surface and no hydrogen of their own. A learned potential cooled each from a melt, at 10 K/ps from 1,900 to 700 K, at no pressure. r²SCAN relaxed the cells to zero pressure, though a cube keeps a shear stress of about 1 GPa, and aged them: it put a vacancy (neutral, and +2) or a proton at each O, or a hydride beside each metal atom, relaxed, undid that and relaxed again, and kept any form that was over 0.04 eV lower with no O–O or metal–metal bond. A wider search can still find lower ones. A sputtered or ALD film isn't made so, and its structure may differ.", "known_errors": "Against PySCF's r²SCAN with all electrons in 11 small molecules, the gradients at In, Ga and Zn were on average 10 to 12% too small with the usual potentials, and 2 to 4% with semicore ones, which free the next s and p shells. With either they were about 4% too small at O, and 3% too large at H. In four cells of amorphous InGaZnO₄, semicore potentials raised In's by 10%, Ga's by 9% and Zn's by 4%. No value here is corrected for that. In five defects' cells with the usual potentials, a cutoff of 600 eV or four k-points moved an element's in r²SCAN by under 1% on average. No larger cell was tried, and no second code has repeated a film.", "lab_check": "Against seven measured couplings of Zn, Ga and O in crystalline oxides and hydroxides, r²SCAN's median miss was 20%, which misses our bar of 15%, LAK's 20% and HSE06's 18%. r²SCAN's were 20 to 26% too small at three Ga, 43% at the one Zn, and up to 17% too large at three O. With semicore potentials, which we tried afterwards, its median miss was 18%. We found none at In or H, or in a film.", "series": "Quadrupole couplings: single H atoms in oxygen vacancies in amorphous In–Ga–Zn oxide (In:Ga:Zn = 3:2:1)", "cell": {"name": "cell 6, site 150", "atoms_with_no_defect": "In36 Ga24 Zn12 O102", "side_Å": 13.09, "film's_density_g/cm³": 6.15}, "charge": "+1", "hydrogen_is": "H on metal", "metals_about_the_vacant_site_in_the_perfect_film": "InGaZn", "atoms_within_4_Å_of_the_defect_or_described_below,_by_their_numbers_in_this_cell,_xyz_in_Å": "the vacant site: -0.09 0.21 0.44; H 173: 0.00 0.00 0.00; Zn 64: 1.36 -0.90 0.14; Ga 59: -0.78 1.22 -0.93; In 5: 0.72 1.60 2.12; O 94: 0.30 2.51 0.35; O 153: -1.86 -0.13 -1.67; O 86: 2.06 0.04 1.79; O 106: -1.74 -1.92 0.51; O 128: 0.46 1.82 -2.15; O 171: -2.81 1.00 1.39; O 115: -0.74 0.77 3.40; Ga 46: -1.78 -1.98 -1.65; O 141: -0.01 -2.44 -2.02; Ga 44: -2.96 -0.84 1.39; O 124: 1.58 -2.80 0.46; O 93: 3.15 -0.57 -0.61; O 162: -2.07 2.61 -0.90; In 7: 2.04 2.81 -1.09; O 117: 0.02 -2.10 3.28; In 19: -0.56 -3.28 1.69; Zn 66: 1.87 -1.50 3.16; Ga 47: -2.33 1.74 3.05; In 11: -1.23 3.99 0.63", "nuclei": [{"nucleus": "²H of atom 173", "is": "an H on metal", "neighbours_(and_how_many_O_each_metal_has)": "Zn at 1.64 Å (3 O), Ga at 1.72 Å (4 O); nearest O at 2.50 and 2.55 Å", "C_Q_MHz": {"r²SCAN": 0.084, "LAK": 0.086, "HSE06": 0.087}, "η": {"r²SCAN": 0.11, "LAK": 0.1, "HSE06": 0.12}}, {"nucleus": "¹⁷O of atom 94", "is": "the most changed O within 4 Å", "neighbours_(and_how_many_O_each_metal_has)": "In at 2.03 Å (4 O), Ga at 2.12 Å (4 O), In at 2.15 Å (6 O), In at 2.28 Å (5 O)", "from_the_defect_Å": 2.33, "in_the_perfect_film": "In at 2.06 Å (5 O), In at 2.07 Å (6 O), In at 2.13 Å (5 O)", "moved_from_there_Å": 0.53, "in_the_perfect_film_in_r²SCAN": {"C_Q_MHz": 5.51, "η": 0.2}, "C_Q_MHz": {"r²SCAN": -2.07, "LAK": -1.93, "HSE06": -2.21}, "η": {"r²SCAN": 0.69, "LAK": 0.64, "HSE06": 0.77}}, {"nucleus": "⁶⁷Zn of atom 64", "is": "the nearest metal to an H on metal", "neighbours": "O at 1.93, 1.97 and 2.03 Å; H at 1.64 Å; nearest metal Zn at 3.12 Å", "from_the_defect_Å": 1.64, "in_the_perfect_film": "O at 1.88, 1.93, 1.98 and 2.12 Å; nearest metal In at 3.05 Å", "moved_from_there_Å": 0.12, "in_the_perfect_film_in_r²SCAN": {"C_Q_MHz": 29.8, "η": 0.82}, "C_Q_MHz": {"r²SCAN": 18.5, "LAK": 18.9, "HSE06": 18.9}, "η": {"r²SCAN": 0.75, "LAK": 0.75, "HSE06": 0.77}}], "other_atoms_within_4_Å": {"columns": "the atom (and its neighbours), its distance from the defect in Å, C_Q in MHz in the perfect film in r²SCAN, the same here in r²SCAN, LAK and HSE06, and η here in r²SCAN", "rows": ["Ga 59 (4 O and 1 H, was 4 O) 1.72 15.1 14.9 15.0 15.5 0.17", "In 5 (4 O, was 5 O) 2.33 196 -209 -207 -221 0.49", "O 153 (InGa2) 2.50 5.60 5.66 5.22 5.93 0.48", "O 86 (In2Zn2, was In3Zn2) 2.54 -1.28 -1.58 -1.52 -1.68 0.72", "O 106 (In2Ga2) 2.64 3.87 4.35 4.13 4.43 0.46", "O 128 (In2Ga) 2.86 5.03 4.79 4.42 5.06 0.51", "O 171 (InGa2) 2.99 5.21 4.39 4.09 4.61 0.93", "O 115 (In2Ga2) 3.08 2.38 2.57 2.39 2.69 0.81", "Ga 46 (5 O) 3.13 -24.1 -23.2 -23.4 -24.0 0.73", "O 141 (InGa2) 3.16 4.90 4.75 4.42 4.98 0.44", "Ga 44 (4 O) 3.21 -21.2 18.4 18.5 19.0 0.93", "O 124 (In3Zn) 3.24 3.32 3.04 2.85 3.22 0.76", "O 93 (InGaZn) 3.26 3.79 3.86 3.61 4.05 0.87", "O 162 (In3Ga) 3.38 2.72 2.63 2.55 2.70 0.64", "In 7 (5 O) 3.64 -90 147 144 155 0.93", "O 117 (InGaZn) 3.67 5.34 5.23 4.83 5.43 0.59", "In 19 (6 O) 3.73 279 271 269 284 0.88", "Zn 66 (4 O) 3.76 -21.5 -20.4 -20.5 -21.3 0.61", "Ga 47 (4 O) 3.77 -17.8 -18.2 -18.3 -19.0 0.32", "In 11 (6 O) 3.95 -254 -158 -159 -164 0.84"]}, "run_times": ["r²SCAN ground state, with core levels and field gradients, in VASP, 2 runs (174 atoms): 556 to 574 s each on 16 vCPUs (AMD EPYC, Intel Xeon).", "LAK ground state, with core levels and field gradients, in VASP (174 atoms): 588 s on 16 vCPUs (AMD EPYC).", "HSE06 ground state, with core levels and field gradients, in VASP (174 atoms): 4,199 s on 16 vCPUs (AMD EPYC)."]}